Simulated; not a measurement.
{"formula": "Sr2MgZn6", "space_group": "P-3m1", "property": "plasma frequency and Fermi velocity", "method": {"name": "r²SCAN", "program": "The DFT code and BoltzTraP2 26.3.1", "known_error": "In our tests on 28 metals, its plasma frequencies missed the measured ones by 13% in the median and were mostly too high, most of all in the magnets Fe and FeSn, at 1.7 and 2.6 times the measured."}, "notes": ["BoltzTraP2 interpolated the bands from 2083 irreducible k-points. The sums over the Fermi surface are at 300 K, without spin–orbit coupling. The plasma frequency is Drude's, unscreened. All electrons are taken to have one mean free path λ, which isn't calculated. Correlations that make electrons heavier are left out."], "values": {"plasma_frequency_eV": 5.03, "rms_fermi_velocity_1e5_m_per_s": 6.52, "resistivity_times_mean_free_path_1e-16_ohm_m2": 13.9, "lowest_plasma_frequency_eV": 4.44, "highest_plasma_frequency_eV": 5.3, "resistivity_times_mean_free_path_along_best_axis_1e-16_ohm_m2": 13.0, "resistivity_times_mean_free_path_along_worst_axis_1e-16_ohm_m2": 16.0}, "structure": {"cell": {"a": 6.015, "c": 6.164}, "sites": [["Sr", "2d", "1/3", "2/3", 0.1469], ["Mg", "1a", 0, 0, 0], ["Zn", "6i", 0.1816, 0.8184, 0.6442]], "relaxed_in": "r²SCAN", "starting_structure": "a calculated one from the Alexandria database"}, "ground_state": {"method": "r²SCAN", "program": "dft", "energy_above_hull_meV_per_atom": 74, "magnetic_order": "none"}, "notes_on_the_results": {"notes": ["The plasma frequency is 5.30 eV in the ab plane and 4.44 along c, with a root mean square of 5.03. On their own k-mesh, these sums have 0.49 states per eV and atom at the Fermi level.", "The resistivity times λ is 13.0 × 10⁻¹⁶ Ω m² in the ab plane and 16.0 along c, with a harmonic mean of 13.9."]}, "run_times": {"this_property": ["r²SCAN single point with band energies (9 atoms, 336 k-points, bands at 62 k-points): 16 s on 4 vCPUs (AMD EPYC).", "r²SCAN single point with band energies, 8 runs (9 atoms, 336 k-points): from 9 s (bands at 131 k-points) to 36 s (bands at 2,083 k-points) on 16 vCPUs, summing to 2.0 min.", "BoltzTraP2, band interpolation and Boltzmann transport, 5 runs (9 atoms, 7 bands): from 7 s (62 irreducible k-points) to 42 s (2,083 irreducible k-points) on 4 vCPUs (AMD EPYC), summing to 85 s.", "Together these used 39 vCPU-minutes."]}}